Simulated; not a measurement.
{"formula": "SrCoP", "space_group": "P4/nmm", "property": "one free layer's structure and bands, and the energy to peel it off the crystal", "method": {"name": "r²SCAN+rVV10", "program": "dft", "known_error": "Layers with moments or a Hubbard U are all but untested against measurement, and in our tests of r²SCAN+rVV10 on others its exfoliation energies lay within the wide scatter of measurements for three crystals and 35% under the one measurement for a fourth, and of gapless layers only graphene has been compared, whose work function it put 0.3 eV too low."}, "notes": ["The layer's values leave out spin–orbit coupling.", "The free layer keeps the order of spins that it has within the crystal, and no other was tried.", "r²SCAN can give a metal moments that the real one lacks, so the layer's may be false, and so may the bands that it has with them.", "The layer was relaxed with about 14 Å of vacuum between its images, keeping its symmetry, and wasn't tested for distortions or unstable vibrations. Its cell is converged to about 0.3% by its stress, with any steps made between relaxations in fixed cells.", "The space group and the ground state are the bulk crystal's, as are the sizes of the errors in the later notes, though their warnings about the method hold for the layer too.", "The remaining notes are on the crystal's structure and ground state.", "r²SCAN puts the magnetic metals Cr, Fe and Co too low in energy beside many of their compounds, so one that has been made can seem unstable, most of all where that element is among its competing phases.", "r²SCAN+rVV10 can give a metal moments that are too large, or that the real one lacks, and can choose the wrong order."], "caution": "Some of these results are doubtful; see the notes after them.", "values": {"exfoliation_energy_meV_per_Å2": 58.1, "exfoliation_energy_meV_per_atom": 141, "layer_band_gap_eV": 0.0, "layer_states_at_fermi_level_per_eV_per_atom": 0.69, "layer_work_function_eV": 3.17, "layer_magnetic_order": "ferromagnetic", "layer_net_moment_μB_per_formula_unit": 0.46, "layer_thickness_between_outermost_nuclei_Å": 5.24, "layer_strain_when_freed_percent": -1.1, "layer_spacing_in_the_crystal_Å": 8.93, "shortest_contact_between_layers_Å": 4.56}, "structure": {"free_layer": {"layer_group_in_its_standard_setting": "p4/nmm", "cell": {"a": 3.77, "b": 3.77, "gamma": 90.0}, "columns": ["element", "x", "y", "height_Å", "moment_within_its_sphere_μB"], "atoms": [["Sr", 0.5, 0.5, -2.622, 0.0], ["Sr", 0.0, 0.0, 2.622, 0.0], ["Co", 0.0, 0.5, 0.0, 0.43], ["Co", 0.5, 0.0, 0.0, 0.43], ["P", 0.0, 0.0, -1.169, 0.0], ["P", 0.5, 0.5, 1.169, 0.0]], "relaxed_in": "r²SCAN+rVV10"}, "bulk_crystal": {"origin_choice": 2, "cell": {"a": 3.812, "c": 8.933}, "sites": [["Sr", "2c", 0.25, 0.25, 0.2941], ["Co", "2a", 0.75, 0.25, 0], ["P", "2c", 0.25, 0.25, 0.8744]], "relaxed_in": "r²SCAN+rVV10", "starting_structure": "a calculated one from the Alexandria database"}}, "ground_state": {"method": "r²SCAN+rVV10", "program": "dft", "energy_above_hull_meV_per_atom": 79, "magnetic_order": "ferromagnetic", "kind_of_order_is_decided_in_this_method": false}, "notes_on_the_results": {"notes": ["Those differ slightly, which adds to the error of any difference between the runs, and can by itself fail a check.", "The shortest contact between the crystal's layers is Sr–Sr, which may be partly a chemical bond, unlike those in the van der Waals crystals of our tests.", "The remaining notes are on the crystal's structure and ground state.", "An estimate puts this formula's other structure higher. It rests on a stored DFT result in the DFT code's r²SCAN, shifted by a fit to the scale of the DFT code's r²SCAN+rVV10. Only the shift depends on a structure that a learned potential relaxed.", "The magnetic order is undecided, since the lowest states are too close to rank with confidence."]}, "run_times": {"this_property": ["r²SCAN+rVV10 single point, 2 runs (6 atoms, 1,800 k-points, spin-polarised): 10 to 29 s each on 16 vCPUs (AMD EPYC).", "r²SCAN+rVV10 single point, 2 runs (6 atoms, 225 k-points, spin-polarised, cell with vacuum): 68 to 78 s each on 4 vCPUs (AMD EPYC).", "r²SCAN+rVV10 relaxation in a fixed cell, 4 runs (6 atoms, 225 k-points, spin-polarised, cell with vacuum): from 50 s (4 steps) to 79 s (5 steps) on 16 vCPUs (AMD EPYC), summing to 4.1 min.", "r²SCAN+rVV10 single point with band energies (6 atoms, 225 k-points, bands at 100 k-points, spin-polarised, cell with vacuum): 29 s on 16 vCPUs (AMD EPYC).", "Together these used 94 vCPU-minutes."]}}